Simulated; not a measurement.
{"formula": "CrPt6Sn", "space_group": "P4/mmm", "property": "plasma frequency and Fermi velocity", "method": {"name": "r²SCAN", "program": "The DFT code and BoltzTraP2 26.3.1", "known_error": "In our tests on 28 metals, its plasma frequencies missed the measured ones by 13% in the median and were mostly too high, most of all in the magnets Fe and FeSn, at 1.7 and 2.6 times the measured."}, "notes": ["BoltzTraP2 interpolated the bands from 2556 irreducible k-points. The sums over the Fermi surface are at 300 K, without spin–orbit coupling. The plasma frequency is Drude's, unscreened. All electrons are taken to have one mean free path λ, which isn't calculated. Correlations that make electrons heavier are left out.", "These are the figures of the magnetic order that is given, and can change much with that order.", "The remaining notes are on the crystal's structure and ground state.", "r²SCAN puts the magnetic metals Cr, Fe and Co too low in energy beside many of their compounds, so one that has been made can seem unstable, most of all where that element is among its competing phases.", "r²SCAN can give a metal moments that are too large, or that the real one lacks, and can choose the wrong order."], "values": {"plasma_frequency_eV": 4.03, "rms_fermi_velocity_1e5_m_per_s": 2.94, "resistivity_times_mean_free_path_1e-16_ohm_m2": 10.6, "lowest_plasma_frequency_eV": 3.92, "highest_plasma_frequency_eV": 4.08, "resistivity_times_mean_free_path_along_best_axis_1e-16_ohm_m2": 10.2, "resistivity_times_mean_free_path_along_worst_axis_1e-16_ohm_m2": 11.5, "spin_polarisation_of_current_percent": 18}, "structure": {"cell": {"a": 3.962, "c": 7.94}, "sites": [["Cr", "1a", 0, 0, 0], ["Pt", "1c", 0.5, 0.5, 0], ["Pt", "1d", 0.5, 0.5, 0.5], ["Pt", "4i", 0, 0.5, 0.2412], ["Sn", "1b", 0, 0, 0.5]], "relaxed_in": "r²SCAN", "starting_structure": "a calculated one from the Alexandria database"}, "ground_state": {"method": "r²SCAN", "program": "dft", "energy_above_hull_meV_per_atom": 22, "magnetic_order": "ferromagnetic"}, "notes_on_the_results": {"notes": ["The plasma frequency is 4.08 eV in the ab plane and 3.92 along c, with a root mean square of 4.03.", "The resistivity times λ is 10.2 × 10⁻¹⁶ Ω m² in the ab plane and 11.5 along c, with a harmonic mean of 10.6.", "The mean plasma frequency is 3.09 eV for the majority spin and 2.59 eV for the minority spin, which add in squares. In these sums the two spins have 0.83 and 0.29 states per eV and atom, with root-mean-square velocities of 2.61 and 3.71 × 10⁵ m/s. With one relaxation time, the current's spin polarisation is 18%, in favour of the majority spin."]}, "run_times": {"this_property": ["r²SCAN single point with band energies, 14 runs (8 atoms, 810 k-points, spin-polarised): from 14 s (bands at 72 k-points) to 32 s (bands at 320 k-points) on 16 vCPUs (AMD EPYC), summing to 5.5 min.", "BoltzTraP2, band interpolation and Boltzmann transport, 5 runs (8 atoms, 19 bands): from 8 s (165 irreducible k-points) to 72 s (2,556 irreducible k-points) on 4 vCPUs (AMD EPYC), summing to 2.0 min.", "Together these used 96 vCPU-minutes."]}}